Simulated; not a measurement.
{"formula": "Na2HPO3", "space_group": "P2_1/c", "property": "Seebeck coefficient against doping and temperature", "of": {"carriers": "electrons"}, "method": {"name": "Boltzmann equation at a constant relaxation time, on r²SCAN's bands with spin–orbit coupling", "program": "The DFT code and BoltzTraP2 26.3.1", "known_error": "In our only tests with gaps over 1 eV in r²SCAN, on three oxides and TiCoSb, whose gaps reach 2.2 eV, it fell short of all 14 measured coefficients, typically by a third. Our checks add no k-points between the lines that a note describes, so a value can occasionally be off by several times what they show, above all where many bands cross near an edge, as in a supercell."}, "notes": ["Each mass is that of one parabolic band with as many electrons and the same conductivity or Seebeck coefficient.", "The values without an axis are for grains of all orientations side by side. In so low a symmetry the axes are the conductivity's principal ones, which are found anew at each doping and temperature.", "While one sign of carrier conducts, the coefficient depends on how the relaxation time changes with energy, and not on its length. The second set of values has scattering in proportion to the density of states, which in doped crystals missed measurements by more, nearly always falling short, and sometimes had the wrong sign.", "The highest power factor is sought among the dopings of 10¹⁷ to 10²¹ per cm³ that give the coefficient the carriers' own sign, and leave the Fermi level within 0.5 eV of the gap.", "Doping only moves the Fermi level in the static crystal's bands, which is crude at 10²¹ per cm³. Phonon drag and polarons are left out, and whether the crystal can be so doped or so heated isn't calculated.", "The remaining notes are on the crystal's structure and ground state.", "The gap in r²SCAN is typically 20 to 30% too narrow, by our tests."], "structure": {"cell": {"a": 4.987, "b": 6.92, "c": 10.723, "beta": 115.47}, "sites": [["Na", "4e", 0.0258, 0.0615, 0.2552], ["Na", "4e", 0.381, 0.1957, 0.6056], ["H", "4e", 0.4246, 0.5692, 0.5864], ["P", "4e", 0.2573, 0.7383, 0.5729], ["O", "4e", 0.0117, 0.1851, 0.9017], ["O", "4e", 0.1694, 0.6902, 0.9252], ["O", "4e", 0.4631, 0.6232, 0.1846]], "relaxed_in": "r²SCAN", "starting_structure": "a calculated one from the Materials Project"}, "values": {"net_doping_per_cm3": [1e+18, 1e+19, 1e+20, 1e+21], "seebeck_coefficient_microvolt_per_K": {"300 K": [-603, -405, -211, -58], "600 K": [-678, -480, -283, -99], "900 K": [-717, -519, -321, -130]}, "seebeck_coefficient_with_scattering_by_density_of_states_microvolt_per_K": {"300 K": [-573, -375, -183, -34], "600 K": [-642, -444, -248, -64], "900 K": [-680, -482, -284, -92]}, "seebeck_coefficient_by_axis_microvolt_per_K": {"best conducting": {"300 K": [-596, -398, -205, -51], "600 K": [-667, -469, -272, -86], "900 K": [-704, -506, -308, -116]}, "second": {"300 K": [-605, -407, -214, -60], "600 K": [-682, -484, -287, -103], "900 K": [-721, -523, -325, -130]}, "third": {"300 K": [-637, -439, -242, -75], "600 K": [-714, -516, -318, -130], "900 K": [-754, -556, -358, -163]}}, "conductivity_over_relaxation_time_1e18_per_ohm_m_s": {"300 K": [0.016, 0.16, 1.6, 15], "600 K": [0.015, 0.15, 1.5, 13], "900 K": [0.013, 0.13, 1.3, 12]}, "conductivity_over_relaxation_time_by_axis_1e18_per_ohm_m_s": {"best conducting": {"300 K": [0.03, 0.3, 2.9, 24], "600 K": [0.026, 0.26, 2.6, 21], "900 K": [0.022, 0.22, 2.2, 18]}, "second": {"300 K": [0.013, 0.13, 1.3, 12], "600 K": [0.013, 0.13, 1.3, 12], "900 K": [0.012, 0.12, 1.1, 10]}, "third": {"300 K": [0.005, 0.051, 0.54, 7.3], "600 K": [0.0063, 0.063, 0.64, 7.3], "900 K": [0.0067, 0.067, 0.68, 7.0]}}, "fermi_level_above_the_conduction_band_bottom_eV": {"300 K": [-0.12, -0.06, 0.01, 0.15], "600 K": [-0.29, -0.17, -0.05, 0.13], "900 K": [-0.48, -0.3, -0.12, 0.11]}, "conductivity_mass_in_electron_masses": {"300 K": [1.8, 1.8, 1.8, 1.9], "600 K": [1.9, 1.9, 1.9, 2.1], "900 K": [2.1, 2.1, 2.1, 2.4]}, "seebeck_mass_in_electron_masses": {"300 K": [2.3, 2.3, 2.3, 2.0], "600 K": [2.1, 2.1, 2.1, 1.8], "900 K": [1.9, 1.9, 1.9, 1.7]}, "highest_power_factor_over_relaxation_time_1e10_W_per_m_K2_s": {"300 K": 7.8, "600 K": 16, "900 K": 22}, "doping_at_that_power_factor_per_cm3": {"300 K": 2e+20, "600 K": 4e+20, "900 K": 5e+20}, "seebeck_coefficient_at_that_power_factor_microvolt_per_K": {"300 K": -151, "600 K": -166, "900 K": -179}, "gap_of_these_bands_eV": 6.56}, "ground_state": {"method": "r²SCAN", "program": "dft", "energy_above_hull_meV_per_atom": 0, "magnetic_order": "none"}, "notes_on_the_results": {"notes": ["The bands have a gap of 6.56 eV, against a gap of 6.55 eV without spin–orbit coupling.", "Within 0.3 eV of their bottom, the conduction bands have minima at Γ (one valley).", "The sums count the calculated bands' states within 1.2 eV of the band edges, with BoltzTraP2's limit on the Fermi function's argument (fd._FD_XMAX) set to 60. For the second set, our script finds the mean squared velocity at each energy in bins of 0.005 meV, on up to eight randomly shifted k-meshes.", "BoltzTraP2 interpolated the bands from 452 k-points that symmetry leaves distinct, and misses further points near the edges by about 1 meV. The crystal's lattice planes lie up to 9.7 Å apart, so each k-point near a band edge was put on a line of 12 across the zone, at right angles to those planes. As a check, the sums were repeated with lines of half as many, and with a Fourier series that is smoother from one line to the next, each time with other random shifts. That changes the given tables of Seebeck coefficients and conductivities by 5% or less, with a coefficient's size taken as at least 86 μV/K and at most 500."]}, "run_times": {"this_property": ["r²SCAN+SOC single point with band energies, 3 runs (28 atoms, 30 k-points): from 21 s (bands at 21 k-points) to 69 s (bands at 129 k-points) on 16 vCPUs (AMD EPYC), summing to 2.0 min.", "r²SCAN+SOC single point with band energies, 2 runs (28 atoms, 30 k-points, bands at 154 k-points): 5.1 to 12 min each on 16 vCPUs (Intel Xeon).", "BoltzTraP2, band interpolation and Boltzmann transport, 3 runs (28 atoms, 18 bands): from 20 s to 28 s (both of those: 452 irreducible k-points) on 4 vCPUs (AMD EPYC), summing to 72 s.", "BoltzTraP2, band interpolation and search for valleys (28 atoms, 18 bands, 150 irreducible k-points): 3 s on 4 vCPUs (AMD EPYC).", "Together these used 5.2 vCPU-hours."]}}